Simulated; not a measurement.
{"formula": "Bi2N2Se3", "space_group": "P-1", "property": "refractive index and optical absorption", "method": {"name": "r²SCAN with spin–orbit coupling, by independent particles, with the shift that would give HSE06's gap without the coupling, and without excitons, local fields or phonons", "program": "dft", "known_error": "In our tests it missed 15 measured gaps of compounds of Tl, Pb or Bi by 0.4 eV on average, mostly too low, and eight refractive indices were 4% too high."}, "notes": ["Each transition is smeared by 0.1 eV, which limits how well an onset is placed.", "Local fields would lower the index and the absorption most for light polarised perpendicular to its layers. In our tests on four layered semiconductors, that index less the one within the layers was 0.2 to 0.6 too high, so a large birefringence may be half the real one, and a small one many times too small or of the wrong sign.", "The remaining notes are on the crystal's structure and ground state.", "The ground state's two gaps alone don't show whether spin–orbit coupling has inverted the bands.", "Without spin–orbit coupling, the gap in r²SCAN+rVV10 of a compound of Pb, Bi or Po can be far wider than the real one, as it is in PbTe and Bi₂Te₃.", "With spin–orbit coupling a gap in r²SCAN+rVV10 is usually too narrow, unless the bands are inverted, so it needn't be nearer the real one than the gap without."], "caution": "The crystal's structure or ground state is in some doubt; see the notes after the results.", "structure": {"cell": {"a": 4.153, "b": 7.114, "c": 7.87, "alpha": 79.33, "beta": 61.7, "gamma": 73.01}, "sites": [["Bi", "2i", 0.4605, 0.2881, 0.8834], ["N", "2i", 0.4584, 0.952, 0.471], ["Se", "1a", 0, 0, 0], ["Se", "2i", 0.0693, 0.4289, 0.2404]], "relaxed_in": "r²SCAN+rVV10", "starting_structure": "a calculated one from the Alexandria database"}, "values": {"refractive_index_at_long_wavelengths": 3.84, "electronic_permittivity": 14.8, "refractive_index_at_589_nm": 3.03, "refractive_index_at_589_nm_by_polarisation": {"at 39° from a": 3.14, "at 25° from b": 3.26, "at 35° from c": 3.07}, "birefringence_at_long_wavelengths": 2.005, "birefringence_at_589_nm": 0.189, "abbe_number": null, "onset_of_direct_absorption_at_1_per_μm_eV": 0.63, "onset_above_band_gap_eV": 0.24, "onset_of_direct_absorption_at_10_per_μm_eV": 1.22, "direct_absorption_at_589_nm_per_μm": 51, "efficiency_of_an_ideal_solar_cell_0.5_μm_thick_by_direct_absorption_percent": 8.1}, "ground_state": {"method": "r²SCAN+rVV10", "program": "dft", "energy_above_hull_meV_per_atom": 103, "magnetic_order": "none"}, "notes_on_the_results": {"notes": ["Every transition is moved up by 0.21 eV, which without the coupling would make the least direct gap 1.54 eV, as in HSE06. The coupling narrows r²SCAN's least direct gap by 0.91 eV, to 0.41 eV, which the shift makes 0.63 eV. It narrows r²SCAN's band gap by 0.88 eV, and the same change turns the 1.26 eV in HSE06 into 0.39 eV.", "Some polarisation reaches 1 per μm at 0.63 eV, and at 1.20 eV all of them do, a spread of 0.57 eV. The first polarisation lies at 7° from a and the last perpendicular to the ab plane, 89° apart.", "Up to 8 eV, the mean ε₂, smoothed by 0.1 eV, has peaks of 17 at 1.9 eV and 14 at 3.0 eV.", "Light of 589 nm lies above the direct gap, so the index there is the real part of a complex one, which we haven't tested and which can change fast with the wavelength. The mean index doesn't rise from 656 nm to 486, where it is 3.96 and 3.45, so it has no Abbe number.", "Sunlight (AM1.5G) offers 67.1 mA/cm² above the band gap of 0.39 eV, of which a film 500 nm thick on a mirror, with no reflection at its front, absorbs 60.6 by direct transitions. With only the radiative loss of a perfect absorber with that gap, a film's efficiency would be 8.1%.", "Without the coupling, by the same functional and shift, absorption would reach 1 per μm at 1.54 eV, which is 0.28 eV above its band gap of 1.26 eV; the spread between polarisations would be 0.42 eV; at 589 nm the absorption would be 14 per μm and the index 4.96; a film's efficiency would be 22.7%.", "The remaining notes are on the crystal's structure and ground state.", "The crystal's relaxation moved far from the starting structure."]}, "run_times": {"this_property": ["r²SCAN single point, 2 runs (7 atoms): 8 s (48 k-points) and 18 s (192 k-points) on 4 vCPUs (AMD EPYC).", "r²SCAN single point with band energies (7 atoms, 128 k-points, bands at 334 k-points): 10 s on 16 vCPUs (AMD EPYC).", "r²SCAN single point with band energies (7 atoms, 128 k-points, bands at 30 k-points): 15 s on 4 vCPUs (AMD EPYC).", "HSE06 single point with band energies (7 atoms, 84 k-points, bands at 7 k-points): 18 s on 16 vCPUs (AMD EPYC).", "r²SCAN+SOC single point with band energies (7 atoms, 84 k-points, with a search for the band edges over many further k-points): 19 s on 16 vCPUs (AMD EPYC).", "r²SCAN+SOC ground state and band symmetries (7 atoms, 96 k-points): 42 s on 16 vCPUs (AMD EPYC).", "r²SCAN+SOC single point with independent-particle optics (7 atoms, 144 k-points, 1,152-point k-mesh for the optics, 160 bands): 4.5 min on 16 vCPUs (AMD EPYC).", "r²SCAN single point with independent-particle optics (7 atoms, 144 k-points, 1,152-point k-mesh for the optics, 80 bands): 40 s on 16 vCPUs (AMD EPYC).", "r²SCAN single point with independent-particle optics (7 atoms, 168 k-points, 84-point k-mesh for the optics, 80 bands, k·p interpolation between the k-points): 51 s on 4 vCPUs (AMD EPYC).", "Together these used 1.9 vCPU-hours."]}}